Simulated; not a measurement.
{"formula": "Au2HfGa", "space_group": "I4/mmm", "property": "plasma frequency and Fermi velocity", "method": {"name": "r²SCAN", "program": "The DFT code and BoltzTraP2 26.3.1", "known_error": "In our tests on 28 metals, its plasma frequencies missed the measured ones by 13% in the median and were mostly too high, most of all in the magnets Fe and FeSn, at 1.7 and 2.6 times the measured."}, "notes": ["BoltzTraP2 interpolated the bands from 625 irreducible k-points. The sums over the Fermi surface are at 300 K, without spin–orbit coupling. The plasma frequency is Drude's, unscreened. All electrons are taken to have one mean free path λ, which isn't calculated. Correlations that make electrons heavier are left out."], "structure": {"cell": {"a": 4.287, "c": 7.776}, "sites": [["Au", "4d", 0, 0.5, 0.25], ["Hf", "2a", 0, 0, 0], ["Ga", "2b", 0, 0, 0.5]], "relaxed_in": "r²SCAN", "starting_structure": "a calculated one from the Alexandria database"}, "values": {"plasma_frequency_eV": 5.84, "rms_fermi_velocity_1e5_m_per_s": 7.52, "resistivity_times_mean_free_path_1e-16_ohm_m2": 11.5, "lowest_plasma_frequency_eV": 5.31, "highest_plasma_frequency_eV": 6.77, "resistivity_times_mean_free_path_along_best_axis_1e-16_ohm_m2": 8.27, "resistivity_times_mean_free_path_along_worst_axis_1e-16_ohm_m2": 14.4}, "ground_state": {"method": "r²SCAN", "program": "dft", "energy_above_hull_meV_per_atom": 97, "magnetic_order": "none"}, "notes_on_the_results": {"notes": ["The plasma frequency is 5.31 eV in the ab plane and 6.77 along c, with a root mean square of 5.84. On their own k-mesh, these sums have 0.41 states per eV and atom at the Fermi level.", "The resistivity times λ is 14.4 × 10⁻¹⁶ Ω m² in the ab plane and 8.27 along c, with a harmonic mean of 11.5."]}, "run_times": {"this_property": ["r²SCAN single point with band energies, 5 runs (4 atoms, 600 k-points): from 7 s (bands at 100 k-points) to 28 s (bands at 625 k-points) on 4 vCPUs (Intel Xeon), summing to 75 s.", "BoltzTraP2, band interpolation and Boltzmann transport, 3 runs (4 atoms): from 8 s (3 bands, 100 irreducible k-points) to 12 s (4 bands, 625 irreducible k-points) on 4 vCPUs (Intel Xeon), summing to 29 s.", "Together these used 6.9 vCPU-minutes."]}}